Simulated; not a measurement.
{"formula": "Cd2AuPuO6", "space_group": "C2/m", "property": "effective masses", "method": {"name": "r²SCAN without spin–orbit coupling or phonons, as the bare bands' conductivity masses, averaged over each edge's carriers at 300 K", "program": "The DFT code and BoltzTraP2 26.3.1", "known_error": "We have no test on magnets or on f bands, whose masses depend strongly on the functional."}, "notes": ["A carrier's mass is the harmonic mean over directions.", "The distance to the next band is the least at one k-point, among the states within 0.1 eV of the edge.", "A density-of-states mass is that of one band with both spins which would hold as many carriers.", "The moments are held in their order, which a real crystal may have lost at 300 K. Another order, even of nearly the same energy, can halve or double a heavy mass.", "In reality an actinide's 5f bands are much changed by spin–orbit coupling and by correlation, which are left out, so the figures for any edge that is made of them are only a rough guide.", "Coordinates of k are in the reciprocal axes of the conventional cell.", "The remaining notes are on the crystal's structure and ground state.", "A partly filled 5f shell has several states in r²SCAN, and a calculation can end in one that is up to 0.1 eV per atom above the lowest, with another gap and another ranking of the magnetic orders.", "r²SCAN puts the filled 5f levels of plutonium too high and the empty ones too low, so the real gap may be much wider than r²SCAN's, as it was by 1.5 to 2 eV in our tests of three dioxides.", "r²SCAN can choose the wrong magnetic order, or give one to a crystal that really has none."], "caution": "Some of these results are doubtful; see the notes after them.", "structure": {"cell": {"a": 10.842, "b": 5.662, "c": 5.324, "beta": 114.98}, "sites": [["Cd", "4i", 0.2558, 0, 0.8276], ["Au", "2a", 0, 0, 0], ["Pu", "2d", 0, 0.5, 0.5], ["O", "4i", 0.3255, 0, 0.4982], ["O", "8j", 0.0947, 0.236, 0.8651]], "relaxed_in": "r²SCAN", "starting_structure": "a calculated one from the Alexandria database"}, "values": {"electron_mass_mₑ": 2.3, "electron_masses_by_direction_mₑ": {"at 17° from a": 1.5, "along b": 2.1, "at 17° from the normal to the ab plane": 7.4}, "electron_density_of_states_mass_mₑ": 2.2, "effective_density_of_conduction_states_at_300_K_per_cm3": 8.4e+19, "conduction_bottom_at": "zone-boundary point k = (0, 0, 0.5)", "distance_to_the_next_conduction_band_of_its_spin_eV": 0.19, "distance_to_the_conduction_bottom_of_the_other_spin_eV": 0.52, "hole_mass_mₑ": 3.0, "hole_masses_by_direction_mₑ": {"at 8° from c": 1.6, "along b": 3.6, "at 8° from the normal to the bc plane": 8.9}, "hole_density_of_states_mass_mₑ": 2.0, "effective_density_of_valence_states_at_300_K_per_cm3": 7.1e+19, "valence_top_at": "zone-boundary point k = (1, 0, −0.5)", "distance_to_the_next_valence_band_of_its_spin_eV": 0.44, "distance_to_the_valence_top_of_the_other_spin_eV": 0.96}, "ground_state": {"method": "r²SCAN", "program": "dft", "energy_above_hull_meV_per_atom": 23, "magnetic_order": "ferromagnetic", "kind_of_order_is_decided_in_this_method": false}, "notes_on_the_results": {"notes": ["The gap of these bands, 1.10 eV, is well under HSE06's, 2.86, so their edges may be other states than the real ones, or have other shapes.", "The remaining notes are on the crystal's structure and ground state.", "The ground state's moments on plutonium are the spins alone, without the orbital moments that spin–orbit coupling brings. The real moments on plutonium, and their order, may be quite different, or they may vanish.", "The magnetic order is undecided, since the lowest states are too close to rank with confidence.", "The gap depends on the order: in r²SCAN and on the same k-points, another state, with opposed spins and no net moment, has a gap that is 0.23 eV wider."]}, "run_times": {"this_property": ["r²SCAN single point with band energies, 6 runs (10 atoms, 384 k-points, spin-polarised): from 18 s (bands at 91 k-points) to 68 s (bands at 320 k-points) on 16 vCPUs, summing to 4.5 min.", "BoltzTraP2, band interpolation and Boltzmann transport (10 atoms, 5 bands, 459 irreducible k-points): 11 s on 4 vCPUs (AMD EPYC).", "Together these used 73 vCPU-minutes."]}}